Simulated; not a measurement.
{"formula": "La2ZnCoO6", "space_group": "R-3", "property": "magnetic ordering temperature, exchange couplings and magnons", "method": {"name": "r²SCAN+U (U = 2.3 eV on Co) fit to collinear orders' energies, with a classical Monte Carlo", "program": "The DFT code and UppASD 6.0.2", "known_error": "On oxides and fluorides with a U it was mostly too low, and came within a quarter of the measured ordering temperature for 7 of 9 in our first test but only 1 of 11 in a second, where it gave 0.1 to 2 times the measured one, and it was far too high for a ferromagnetic iodide."}, "notes": ["The couplings are from the energies of collinear orders, with the relaxed crystal held. 14 runs were made, in cells of up to 40 atoms. The k-meshes have 20 to 49 points.", "The magnons are from linear spin-wave theory without anisotropy.", "The Curie–Weiss temperature is much rougher than an ordering temperature, and can have the wrong sign where couplings compete.", "A coupling's neighbours are the number of such pairs that an atom of its first site has, on average.", "With the same couplings, quantum spins S would have mean-field and Curie–Weiss temperatures (S + 1)/S times as large as these classical ones.", "With a U the couplings and magnons may still be too strong. Classical spins order too low, which can hide that in the temperature.", "The remaining notes are on the crystal's structure and ground state.", "In our tests on oxides, the gap in r²SCAN with a U missed measured ones by 0.5 eV on average, and was about as often too wide as too narrow.", "r²SCAN+U can choose the wrong magnetic order, or give one to a crystal that really has none."], "caution": "Some of these results are doubtful; see the notes after them.", "structure": {"cell": {"a": 5.52, "c": 13.186}, "sites": [["La", "6c", 0, 0, 0.2506], ["Zn", "3a", 0, 0, 0], ["Co", "3b", 0, 0, 0.5], ["O", "18f", 0.0161, 0.449, 0.2478]], "relaxed_in": "r²SCAN+U (U = 2.3 eV on Co)", "starting_structure": "a calculated one from the Materials Project"}, "values": {"neel_temperature_K": 4.0, "mean_field_temperature_K": 6.6, "curie_weiss_temperature_K": -18, "model_keeps_the_order": true, "magnon_bandwidth_meV": 6.3, "fastest_magnon_speed_km_per_s": 4.2, "slowest_magnon_speed_km_per_s": 1.2, "mean_spins_with_what_they_induce_μB": {"Co": 1.0}, "chief_couplings": [{"pair": "Co–Co", "distance_Å": 5.43, "neighbours": 6, "spins": "opposed", "J_meV": -0.4}, {"pair": "Co–Co", "distance_Å": 5.52, "neighbours": 6, "spins": "parallel", "J_meV": -0.24}, {"pair": "Co–Co", "distance_Å": 7.74, "neighbours": 6, "spins": "opposed", "J_meV": -0.12}]}, "ground_state": {"method": "r²SCAN+U", "program": "dft", "energy_above_hull_meV_per_atom": 0, "magnetic_order": "antiferromagnetic"}, "notes_on_the_results": {"notes": ["They are fitted to E = −Σ J e·e over pairs of unit vectors, so a positive J favours parallel spins. There are 4 couplings, out to 9.4 Å, which take in those of longer bonds. Of the couplings, 1 is too small to tell from none, and taken as none. The fit misses the energies by 0.02 meV per spin, where those energies span 3.2 meV per spin.", "All of one atom's couplings add up to: Co +1.71 meV. In such a sum each counts as positive where it favours this order. In the model, parallel spins lie 3.2 meV per spin above this order, with the structure held.", "In the model this order is stable against every small turn, so no spiral, canting or other order lies lower.", "Couplings that oppose this order cancel 46% of those that favour it. The Monte Carlo's figure is sensitive to errors in that share."]}, "run_times": {"this_property": ["r²SCAN+U single point, 2 runs (20 atoms, 49 k-points, spin-polarised): 12 to 16 s each on 4 vCPUs (AMD EPYC).", "r²SCAN+U single point, 12 runs (spin-polarised): from 10 s (20 atoms, 36 k-points) to 25 s (40 atoms, 24 k-points) on 16 vCPUs (AMD EPYC), summing to 3.3 min.", "UppASD, classical Heisenberg Monte Carlo temperature scan with the model's ground state and spin waves (2 spins and 18 couplings per cell, supercells of some thousands of spins): 22 s on 16 vCPUs (AMD EPYC).", "Together these used 61 vCPU-minutes."]}}